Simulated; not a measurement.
{"formula": "RaH2Cl4", "space_group": "Fddd", "property": "spin–orbit splittings at the band edges", "method": {"name": "r²SCAN with spin–orbit coupling", "program": "dft", "known_error": "In our tests on 11 semiconductors with no atom heavier than tellurium, r²SCAN's split-off energies were typically 5% under the measured ones (in Carrier and Wei, arXiv:cond-mat/0403409), while its gaps are usually too narrow, and its spin splittings have had only one test against measurement (Sakano et al., arXiv:1205.3005)."}, "notes": ["The bands, and so the gap, were made self-consistent with spin–orbit coupling, with no atom moved.", "The crystal has an inversion, which with time reversal keeps every level twofold, so no band's spins are split.", "The remaining notes are on the crystal's structure and ground state.", "Nearly all the compounds of Ra from which the hull is built are copies of like elements' compounds, so a missing competing phase is likelier than usual.", "The gap of a halide in r²SCAN+rVV10 is typically 25 to 35% too narrow, by our tests."], "values": {"r²SCAN_gap_without_the_coupling_eV": 6.19, "r²SCAN_gap_with_the_coupling_eV": 6.17, "valence_top_at": "Γ", "conduction_bottom_at": "Γ", "valence_spin_splitting_meV": 0, "valence_spin_splitting_coefficient_α_eV_Å": 0, "conduction_spin_splitting_meV": 0, "conduction_spin_splitting_coefficient_α_eV_Å": 0}, "structure": {"origin_choice": 2, "cell": {"a": 7.266, "b": 14.154, "c": 14.35}, "sites": [["Ra", "8a", 0.125, 0.125, 0.125], ["H", "16g", 0.125, 0.125, 0.5106], ["Cl", "32h", 0.0204, 0.295, 0.9857]], "relaxed_in": "r²SCAN+rVV10", "starting_structure": "a guess, made by putting other elements into another crystal's structure, with its cell estimated from like compounds, by learned potentials and a fit to DFT's volumes"}, "ground_state": {"method": "r²SCAN+rVV10", "program": "dft", "energy_above_hull_meV_per_atom": 59, "magnetic_order": "none"}, "notes_on_the_results": {"notes": ["Without the coupling, neither edge is a threefold level that lies clear of the other bands, so no split-off energy is given."]}, "run_times": {"this_property": ["r²SCAN single point, 2 runs (14 atoms): 25 s (5×5×5 k-mesh) and 26 s (32 k-points) on 4 vCPUs (Intel Xeon).", "r²SCAN single point with band energies (14 atoms, 32 k-points, bands at 45 k-points): 11 s on 16 vCPUs (Intel Xeon).", "r²SCAN single point with band energies (14 atoms, 32 k-points, bands at 4 k-points): 14 s on 4 vCPUs (Intel Xeon).", "r²SCAN+SOC single point with band energies (14 atoms, 32 k-points, with a search for the band edges over many further k-points): 1.8 min on 16 vCPUs (AMD EPYC).", "Together these used 36 vCPU-minutes."]}}